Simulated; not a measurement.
{"property": "core-level binding energies and their shifts (XPS)", "surface": "amorphous InGaZnO₄ with 6.9 OH per nm²", "species": "SiH3(NMe2) ((dimethylamino)silane), adsorbed whole. Its Si is bonded to 1 O of the surface; its N is bonded to 1 Ga of the surface.", "structure_from": "r²SCAN+rVV10 in our DFT code relaxed it, after a search with a learned potential. It's the lowest structure found in which the adsorbate stays whole, and its reactions, which may lead lower, weren't searched for. In that functional it lies at -1.33 eV from the clean slab and the free adsorbate.", "series": ["Core levels after adsorption of the dimethylaminosilanes on amorphous InGaZnO₄ with 6.9 OH per nm², changing the number of amino groups", "Core levels after adsorption of the monoaminosilanes on amorphous InGaZnO₄ with 6.9 OH per nm², changing the amino group", "Core levels after adsorption of SiH3(NMe2) on hydroxylated amorphous oxides, changing the oxide"], "slab": "The slab was cut from a glass that the learned potential PET-MAD-S 1.6 quenched from the melt, and that r²SCAN+rVV10 relaxed to zero stress. Its lower part is held, and carries three split water molecules. That potential placed the water, and annealed the slab, and r²SCAN+rVV10 then chose among several forms. Here its cell has 55 O, 12 Zn, 12 In, 12 Ga, 23 H, Si, 2 C and N in all, on 1.16 nm², which makes 0.86 of the added species per nm². This is one patch of 1.2 nm² of one glass, whose sites differ from each other and from other patches'. The clean face is metastable, as a rearranged form of a slab of 105 atoms lies about 0.4 eV lower in r²SCAN+rVV10.", "definition": "A binding energy is the energy that takes one electron out of that atom's core shell, with the other electrons relaxed and the nuclei held, as in the main line of an X-ray photoelectron spectrum (XPS). It counts from the clean face's vacuum level, with the substrate's own lines held where they are on the clean face, as spectra are aligned in practice. A measured spectrum counts from the sample's Fermi level, and so lies several eV lower, so it's the distances between the lines here, the substrate's included, that compare with one. A shift is this line less the other, so that a positive one is a higher binding energy. Its initial-state part is the change in the depth of the shell's Kohn–Sham level without a hole, and its final-state part is the rest, which is negative where the hole is better screened. Satellites, multiplets and vibrations are left out.", "method": "Plane-wave PAW DFT in VASP 6.6.1, in r²SCAN, HSE06 and PBEsol, all on that one structure, with a cutoff of 450 eV, real-space projectors, Gaussian smearing of 0.05 eV, the Γ point, and the Coulomb kernel cut off across the vacuum. The PAW files are O, Zn, In_d, Ga_d, H, Si_GW, C and N_GW. Each energy is the difference of two self-consistent total energies, with and without the hole (ΔSCF). The hole is spherical and has no spin, and the rest of the core is frozen. The runs have no spin. The electron leaves the slab. Our own classical correction turns the thin slab, with a hole in every cell, into a thick solid with one hole. It treats the hole as a charge in a layered dielectric (after Komsa and Pasquarello, Phys. Rev. Lett. 110, 095505, 2013), whose permittivity is the slab's own answer to a field in r²SCAN. With a hole the bands' fillings are held, with few or no empty bands, so VASP's warnings of too few bands and of their order are expected. The energy is minimised until a step gains under 3 meV, or for at most 16 steps (twice, if those still gain over 30), in PBEsol from the ground state's orbitals, and then in each other functional from the last one's. That aims at the state which grows out of the ground state, though where the hole pulls an empty level down, electrons can drift into it. Charges are Bader's, from critic2, and count the hole's own. They're only a rough guide to a shift, since a hole makes its atom's basin swell, and the border between two atoms of one element moves easily. So a species' gain of Bader electrons overstates what the hole draws from the slab, most of all where its atom is bonded to the surface. A bond here is a distance within about 0.4 Å of the sum of two covalent radii.", "scale": "The calculation gives only differences, so each functional is made to match one measured line of each element, which no shift depends on: Si 2p3/2 at 107.1 eV in SiH4 gas (our estimate from the 107.3 eV that Ozaki et al., 2016 give for Si 2p, which we take for the doublet's centre); N 1s at 405.52 eV in NH3 gas (as given by Jana and Herbert, 2023); C 1s at 290.84 eV in CH4 gas (as given by Wang and Chong, 2025); O 1s at 539.9 eV in H2O gas (as given by Ozaki et al., 2016); Ga 2p3/2 at 1116.4 eV from the Fermi level in gallium (as given by the X-Ray Data Booklet), with HSE06 made to match r²SCAN on GaMe3 gas instead; In 3d5/2 at 443.9 eV from the Fermi level in indium (as given by the X-Ray Data Booklet), with HSE06 made to match r²SCAN on InMe3 gas instead; Zn 2p3/2 at 1021.8 eV from the Fermi level in zinc (as given by the X-Ray Data Booklet), with HSE06 made to match r²SCAN on ZnMe2 gas instead. ", "known_errors": "Our lab check was on OH, water and small molecules on oxides, half of them on TiO₂. r²SCAN missed 14 measured shifts between two lines of one element in one sample by 0.30 eV on average, or 11% of their mean size (HSE06 by 0.31 eV and PBEsol by 0.29 eV), and by 1.1 at most, and had the right sign in 14 of the 14 of 0.2 eV or more. It missed 4 distances between lines of unlike elements by 0.34 eV on average, or 0.16% (HSE06 by 0.26 eV and PBEsol by 0.53 eV), and by 0.5 at most. That met our own marks. It had no case like this one, with such a species on this sort of substrate, so these values' errors may be larger. The scale of Ga, In and Zn is set in a metallic crystal, and carries over to other materials less well. On such scales r²SCAN's binding energies of gases were off from measurements by -0.1 to +0.1 eV for Sn, -1.2 to -0.3 eV for Ti, -1.1 to -0.3 eV for Cr, +0.3 to +0.4 eV for Fe and +0.2 to +0.9 eV for Co (at most 0.3%), and no other element was tested. A distance between such a line and another element's has that error too, and shifts between like compounds should be surer. On the molecules by which we chose the PAW files, r²SCAN's shifts differed on average from those of all-electron PySCF, whose whole core relaxes, by 0.18 eV for Si (7%; 6 molecules; 0.11 eV in the final-state part alone), 0.04 eV for N (1%; 8 molecules; 0.02 eV in the final-state part alone), 0.05 eV for C (1%; 10 molecules; 0.03 eV in the final-state part alone), 0.03 eV for O (2%; 8 molecules; 0.05 eV in the final-state part alone), 0.04 eV for Ga (2%; 4 molecules; 0.29 eV in the final-state part alone), 0.04 eV for In (2%; 3 molecules; 0.08 eV in the final-state part alone) and 0.14 eV for Zn (6%; 3 molecules; 0.29 eV in the final-state part alone). In tests on a few insulators and semiconductors, a line moved by 0.03 eV on average and 0.16 at most with the holes twice as far apart, at the same coverage (21 holes, in PBEsol); by 0.03 eV on average and 0.10 at most with a thicker slab (9 holes, in PBEsol); by 0.01 eV on average and 0.08 at most with a finer k-mesh (15 holes, in PBEsol); by 0.03 eV on average and 0.13 at most with a cutoff of 600 eV and exact projectors (9 holes, in r²SCAN). Between our thin slabs of one compound, the distance of the substrate's own lines from each other varies by up to about 0.4 eV (0.7 in SrTiO₃). No shift of a surface species from a free molecule was checked against measurements, and such a one also has the error of the face's vacuum level. The lines are for this coverage, and include the field of the species in the other cells. In three PBEsol tests outside metals, a quarter of the coverage moved a line by 0.14 to 0.37 eV, or 14 to 27% of the species' change to the vacuum level. A line also depends on its structure: bonds 0.02 Å shorter moved one molecule's Hf 4f by 0.22 eV.", "doubts_on_the_structure": ["It counts as whole, but has 1 Si–N bond stretched by over 18%, and so has gone part of the way to a reaction."], "substrate": {"about": "Its own lines are of a hole on one atom near the clean slab's middle, which is only 5 Å under its outermost atoms, moved by their initial-state shifts to the mean of that element's atoms there.", "binding_energy_eV": {"In 3d5/2": {"r²SCAN": 448.97, "HSE06": 449.05, "PBEsol": 448.82}, "Ga 2p3/2": {"r²SCAN": 1121.72, "HSE06": 1121.84, "PBEsol": 1121.49}, "Zn 2p3/2": {"r²SCAN": 1025.85, "HSE06": 1025.97, "PBEsol": 1025.75}, "O 1s": {"r²SCAN": 534.55, "HSE06": 534.54, "PBEsol": 534.64}}, "standard_deviation_of_those_atoms'_levels_in_r²SCAN_eV": {"In": 0.35, "Ga": 0.36, "Zn": 0.21, "O": 0.43}, "electronic_permittivity_in_the_slab's_middle_in_r²SCAN": 4.0, "change_of_the_vacuum_level_from_the_clean_face's_in_r²SCAN_eV": -0.17}, "lines": [{"line": "Si 2p3/2", "atom": "Si1", "which_is": "Si in SiH3(NMe2), bonded to 3 H and N, and to O of the surface", "atoms_like_it_with_itself": 1, "bond_lengths_ang": {"H": [1.49, 1.49, 1.55], "N": [2.07], "surface O": [1.72]}, "height_over_the_clean_face's_outermost_heavy_atom_ang": 0.1, "binding_energy_eV": {"r²SCAN": 105.82, "HSE06": 105.9, "PBEsol": 105.66}, "shifts": [{"from": "free SiH3(NMe2)'s Si bonded to 3 H and N", "eV": {"r²SCAN": -0.89, "HSE06": -0.83, "PBEsol": -1.02}, "initial-state_part_in_r²SCAN_eV": 0.37, "final-state_part_in_r²SCAN_eV": -1.26}], "in_r²SCAN": {"bader_charge_without_and_with_the_hole_e": [2.8, 2.14], "species'_gain_of_bader_electrons_with_the_hole": 0.26, "correction_for_the_hole's_images_already_included_eV": 2.93}}, {"line": "N 1s", "atom": "N2", "which_is": "N in SiH3(NMe2), bonded to 2 C and Si, and to Ga of the surface", "atoms_like_it_with_itself": 1, "bond_lengths_ang": {"C": [1.47, 1.47], "Si": [2.07], "surface Ga": [1.95]}, "height_over_the_clean_face's_outermost_heavy_atom_ang": 0.8, "binding_energy_eV": {"r²SCAN": 403.62, "HSE06": 403.72, "PBEsol": 403.74}, "shifts": [{"from": "free SiH3(NMe2)'s N bonded to 2 C and Si", "eV": {"r²SCAN": -0.72, "HSE06": -0.65, "PBEsol": -0.77}, "initial-state_part_in_r²SCAN_eV": 0.78, "final-state_part_in_r²SCAN_eV": -1.5}], "in_r²SCAN": {"bader_charge_without_and_with_the_hole_e": [-1.36, -1.25], "species'_gain_of_bader_electrons_with_the_hole": 0.25, "correction_for_the_hole's_images_already_included_eV": 3.01}}, {"line": "C 1s", "atom": "C3", "which_is": "C in SiH3(NMe2), bonded to 3 H and N", "atoms_like_it_with_itself": 2, "bond_lengths_ang": {"H": [1.09, 1.1, 1.1], "N": [1.47]}, "height_over_the_clean_face's_outermost_heavy_atom_ang": 1.6, "binding_energy_eV": {"r²SCAN": 290.51, "HSE06": 290.56, "PBEsol": 290.43}, "shifts": [{"from": "free SiH3(NMe2)'s C bonded to 3 H and N", "eV": {"r²SCAN": -1.04, "HSE06": -0.99, "PBEsol": -1.11}, "initial-state_part_in_r²SCAN_eV": 0.09, "final-state_part_in_r²SCAN_eV": -1.13}], "in_r²SCAN": {"bader_charge_without_and_with_the_hole_e": [0.27, -0.78], "species'_gain_of_bader_electrons_with_the_hole": 0.14, "range_of_the_like_atoms'_initial-state_shifts_from_this_one_eV": [0.0, 0.21], "correction_for_the_hole's_images_already_included_eV": 3.12}}, {"line": "O 1s", "atom": "O4", "which_is": "surface O bonded to H and Ga, and to Si of the species", "atoms_like_it_with_itself": 1, "bond_lengths_ang": {"H": [0.97], "Ga": [2.11], "species Si": [1.72]}, "height_over_the_clean_face's_outermost_heavy_atom_ang": -1.4, "binding_energy_eV": {"r²SCAN": 537.26, "HSE06": 537.24, "PBEsol": 537.14}, "shifts": [{"from": "the substrate's own line", "eV": {"r²SCAN": 2.71, "HSE06": 2.7, "PBEsol": 2.5}, "initial-state_part_in_r²SCAN_eV": 1.28, "final-state_part_in_r²SCAN_eV": 1.43}], "in_r²SCAN": {"bader_charge_without_and_with_the_hole_e": [-1.44, -0.96], "correction_for_the_hole's_images_already_included_eV": 2.76}}, {"line": "Ga 2p3/2", "atom": "Ga5", "which_is": "surface Ga bonded to 4 O, and to N of the species", "atoms_like_it_with_itself": 1, "bond_lengths_ang": {"O": [1.84, 1.86, 1.95, 2.11], "species N": [1.95]}, "height_over_the_clean_face's_outermost_heavy_atom_ang": -1.0, "binding_energy_eV": {"r²SCAN": 1121.92, "HSE06": 1122.03, "PBEsol": 1121.71}, "shifts": [{"from": "the substrate's own line", "eV": {"r²SCAN": 0.2, "HSE06": 0.18, "PBEsol": 0.22}, "initial-state_part_in_r²SCAN_eV": -0.09, "final-state_part_in_r²SCAN_eV": 0.29}], "in_r²SCAN": {"bader_charge_without_and_with_the_hole_e": [1.88, 2.26], "correction_for_the_hole's_images_already_included_eV": 2.78}}], "agreement_of_the_functionals": {"shifts_whose_sign_they_agree_on": 5, "shifts_whose_sign_they_disagree_on": 0, "their_mean_span": "0.13 eV, or 12% of the shifts' mean size"}, "clean_face's_top_atoms'_binding_energies_in_r²SCAN_eV": ["O bonded to H, Ga and In, 2.7 Å deep: 535.99", "O bonded to H, Ga and In, 0.3 Å deep: 537.20", "Ga bonded to 4 O, 2.0 Å deep: 1121.90", "Ga bonded to 4 O, 2.5 Å deep: 1122.23", "O bonded to H and Ga, 0.0 Å deep: 536.09", "O bonded to H and Ga, 0.4 Å deep: 536.46", "O bonded to H and 2 Zn, 1.8 Å deep: 536.45", "O bonded to H, In and Zn, 0.5 Å deep: 535.83", "Ga bonded to 5 O, 1.8 Å deep: 1122.26"], "structure": {"about": "In Å, with z along the outward normal. The atoms with lines are numbered, and the rest of the species and the slab's nearest atoms follow.", "cell_ang": [[10.829, 0.0, 0.0], [0.318, 10.751, 0.0], [0.0, 0.0, 25.0]], "atoms": ["Si1 0.00 0.00 0.00", "N2 1.95 0.36 0.61", "C3 2.05 1.56 1.46", "O4 0.78 0.19 -1.52", "Ga5 2.79 0.67 -1.12", "H 0.06 -1.33 0.67", "H -1.37 -0.21 -0.70", "H -0.44 1.14 0.85", "C 2.55 -0.78 1.29", "H 3.10 1.78 1.67", "H 1.53 1.39 2.41", "H 1.58 2.41 0.96", "H 3.59 -0.57 1.55", "H 2.01 -1.02 2.21", "H 2.52 -1.67 0.65", "H 0.27 0.16 -2.34", "H -1.93 -1.70 -0.92", "O 2.68 2.33 -1.91", "O 3.48 -0.76 -2.11", "O 4.68 0.98 -0.74", "O -2.01 -2.55 -1.40", "H 5.72 -1.37 0.36", "O 0.12 3.73 -0.73", "Zn 4.63 2.75 -1.36", "Ga 5.40 -0.33 -1.92", "H 3.71 4.36 0.40", "O 1.55 0.03 -4.46", "H -0.01 4.65 -0.49", "O 0.97 -2.77 -2.66", "Ga -0.91 -2.48 -2.90", "O 0.38 2.73 -3.46", "Ga 1.32 3.54 -2.08", "H -2.19 3.10 -1.13", "O -1.33 -1.05 -3.97", "Ga 2.77 -2.33 -2.67", "O 6.15 -1.43 -0.50", "H 7.07 1.57 -2.38", "O 4.38 4.42 -0.29", "Ga 1.48 1.86 -4.62"]}, "run_times": ["the ground state of a slab in VASP, in PBEsol and then r²SCAN and then HSE06, with its answer to a field (118 atoms): 1,734 s on 16 vCPUs (AMD EPYC).", "a core hole of a slab in VASP, in PBEsol and then r²SCAN and then HSE06, 5 runs (118 atoms): 1,259 to 1,653 s each on 16 vCPUs (AMD EPYC, Intel Xeon)."]}